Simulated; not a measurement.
{"formula": "Ca3Ta2O8", "space_group": "C2/c", "property": "dielectric response", "method": {"name": "r²SCAN perturbation theory, at 0 K", "program": "dft", "known_error": "In our tests against measurements, in r²SCAN, electronic permittivities under 5, in transition metals' compounds, were typically 10% off (4 crystals), and static ones under 20 were 4% off (85, mostly measured at room temperature)."}, "notes": ["The indices and the reflectance, at normal incidence, hold well below the gap and above the vibrations, and the polarisability is by Clausius and Mossotti's relation. A single permittivity is a mean over directions, and the single index and the reflectance follow from the mean electronic permittivity. The principal indices are listed lowest first, and the birefringence is their spread.", "Tensors have x along a and y in the plane of a and b, and a Born tensor is that of the atom at its site's listed position, with a row for each direction of the field. An element's sites are numbered in the structure's order.", "The listed frequencies are harmonic, at Γ and transverse, with each degenerate set given once. Stability away from Γ wasn't calculated.", "The values leave out spin–orbit coupling.", "The remaining notes are on the crystal's structure and ground state.", "In a wide-gap oxide of Ti, V, Nb, Ta, Mo or W, the gap in r²SCAN is typically 0 to 15% below the measured edge of absorption, by our tests."], "caution": "The crystal's structure or ground state is in some doubt; see the notes after the results.", "structure": {"cell": {"a": 9.974, "b": 8.774, "c": 9.088, "beta": 113.41}, "sites": [["Ca", "4e", 0, 0.2223, 0.25], ["Ca", "8f", 0.1695, 0.0663, 0.0018], ["Ta", "8f", 0.0764, 0.3576, 0.6214], ["O", "8f", 0.023, 0.4199, 0.1122], ["O", "8f", 0.0602, 0.1583, 0.5293], ["O", "8f", 0.1228, 0.3117, 0.8566], ["O", "8f", 0.2227, 0.0955, 0.3169]], "relaxed_in": "r²SCAN", "starting_structure": "a calculated one from the Alexandria database"}, "values": {"static_permittivity": 11.7, "electronic_permittivity": 3.59, "ionic_permittivity": 8.15, "refractive_index": 1.89, "principal_refractive_indices": [1.889, 1.891, 1.9], "birefringence": 0.011, "reflectance_below_the_gap": 0.095, "electronic_polarisability_Å3_per_formula_unit": 20.2, "static_permittivity_tensor": [[11.3, 0, -1.5], [0, 10.8, 0], [-1.5, 0, 13.2]], "electronic_permittivity_tensor": [[3.57, 0, 0], [0, 3.61, 0], [0, 0, 3.58]], "born_charges_e": [{"site": "Ca1", "mean": 2.54, "tensor": [[2.6, 0, -0.21], [0, 2.27, 0], [-0.16, 0, 2.74]]}, {"site": "Ca2", "mean": 2.53, "tensor": [[2.59, 0, 0.13], [-0.08, 2.76, 0.01], [0.21, -0.12, 2.24]]}, {"site": "Ta", "mean": 5.19, "tensor": [[5.02, 0.22, -0.1], [-0.14, 5.3, -0.37], [-0.25, -0.59, 5.26]]}, {"site": "O1", "mean": -2.23, "tensor": [[-1.12, -0.44, 0.15], [-0.54, -2.92, -0.57], [0.04, -0.5, -2.64]]}, {"site": "O2", "mean": -2.29, "tensor": [[-1.69, 0.34, 0.2], [0.11, -3.47, -0.8], [0.09, -0.65, -1.71]]}, {"site": "O3", "mean": -2.32, "tensor": [[-2.63, 0.07, 0.27], [0.07, -1.42, 0.32], [0.45, 0.32, -2.9]]}, {"site": "O4", "mean": -2.16, "tensor": [[-3.47, -0.4, -0.55], [0.03, -1.38, 0.13], [-0.46, 0.13, -1.62]]}], "infrared_active_frequencies_cm-1": [86, 87, 108, 111, 152, 161, 171, 193, 213, 217, 254, 257, 280, 281, 282, 301, 301, 319, 323, 338, 348, 386, 397, 403, 436, 448, 486, 515, 532, 554, 574, 616, 648, 677, 771, 783], "permittivity_that_each_adds": [0.01, 0.08, 0.0, 0.43, 0.89, 0.06, 0.09, 0.01, 0.5, 0.21, 0.29, 0.55, 0.25, 0.57, 0.07, 0.06, 0.11, 0.58, 0.06, 0.16, 0.16, 0.21, 0.6, 0.28, 0.41, 0.21, 0.24, 0.06, 0.36, 0.27, 0.07, 0.0, 0.23, 0.09, 0.01, 0.0], "other_optical_frequencies_cm-1": [71, 85, 96, 104, 120, 133, 151, 155, 169, 173, 183, 211, 232, 241, 249, 255, 272, 277, 279, 314, 315, 331, 333, 353, 365, 406, 416, 478, 500, 509, 557, 569, 617, 637, 661, 690, 712, 769, 788], "highest_polar_longitudinal_frequency_cm-1": 789}, "ground_state": {"method": "r²SCAN", "program": "dft", "energy_above_hull_meV_per_atom": 58, "magnetic_order": "none"}, "notes_on_the_results": {"notes": ["Of the 8.15 that the ions add to the mean permittivity, 0.89 comes from the vibration at 152 cm⁻¹ (kinetic energy 66% Ca and 24% O). The lowest vibration that adds 0.1 or more is at 111 cm⁻¹ (60% O and 37% Ca), and adds 0.43. The polar vibrations' mean frequency, weighted by what each adds and taken over inverse squares, is 237 cm⁻¹. That leaves out those under 111 cm⁻¹, which together add only 0.09.", "The lowest optical vibration's kinetic energy is 48% O, 29% Ca and 23% Ta, and the highest one's 97% O.", "The structure's symmetry forbids piezoelectricity.", "The remaining notes are on the crystal's structure and ground state.", "Another structure of this formula, one from the Materials Project in space group I4_1/a, lies 33 meV per atom below the crystal."]}, "run_times": {"this_property": ["r²SCAN DFPT Γ-point phonons, permittivity and Born charges with their ground state (26 atoms, 32 k-points, further k-points of its own for the field's response): 66 s on 16 vCPUs (AMD EPYC)."]}}